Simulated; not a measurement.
{"formula": "Sr3Ga3Al", "space_group": "C2/m", "property": "surface energy and work function", "of": {"face": "(0 0 1)", "termination": "SrGa, with SrGa at 2.22 Å and Sr at 4.42 Å beneath it as cut"}, "method": {"name": "r²SCAN on a slab", "program": "dft", "known_error": "In our r²SCAN tests, work functions were 0.2 eV too low on average and up to 0.7 (37 faces of 16 crystals), and five elements' mean surface energies within 21% of measurement; compounds' are untested."}, "notes": ["The surface stress is rough: in our test on one face of a metal, it went from 0.8 to 1.9 N/m with the mesh and the thickness.", "The slab is bare and stoichiometric. A learned potential (PET-OMat) chose its cut and starting positions, from which r²SCAN relaxed it. A reconstruction may have been missed, and no other thickness was tried."], "values": {"surface_energy_J_per_m2": 0.77, "work_function_eV": 2.75, "tensile_surface_stress_averaged_over_directions_N_per_m": 0.5, "outer_atoms_move_out_from_slab_middle_A": {"Sr": 0.14, "Ga": -0.27}}, "structure": {"cell": {"a": 11.397, "b": 4.762, "c": 15.466, "beta": 111.15}, "sites": [["Sr", "4i", 0.0333, 0, 0.3838], ["Sr", "4i", 0.1058, 0, 0.9215], ["Sr", "4i", 0.2501, 0, 0.2306], ["Ga", "4i", 0.3651, 0, 0.4647], ["Ga", "4i", 0.405, 0, 0.9234], ["Ga", "4i", 0.4471, 0, 0.7683], ["Al", "4i", 0.2598, 0, 0.6016]], "relaxed_in": "r²SCAN", "starting_structure": "a calculated one from the Alexandria database", "slab": {"atoms": 14, "thickness_A": 14.4, "surface_cell": {"a": 4.76, "b": 6.18, "gamma": 67.3}}}, "ground_state": {"method": "r²SCAN", "program": "dft", "energy_above_hull_meV_per_atom": 27, "magnetic_order": "none"}, "notes_on_the_results": {"notes": ["The cut breaks 14.7 Sr–Ga (3.41 Å), 11.1 Sr–Sr (3.99 to 4.08 Å) and 3.7 Ga–Ga (2.57 Å) bonds per nm², for the two new faces together.", "Another cut of this face gives 0.69 J/m², as the mean of its two sides.", "Another cut of this face gives 0.74 J/m², as the mean of its two sides."]}, "run_times": {"this_property": ["The learned potential PET-OMat, first guess at the structure, which DFT may not use (14 atoms): 8 s on 4 vCPUs (Intel Xeon).", "The learned potential PET-OMat, screening and relaxations of candidate slabs, 3 runs (at most 112 atoms): from 37 s (1 face) to 6.2 min (16 faces) on 16 vCPUs, summing to 7.6 min.", "r²SCAN relaxation in a fixed cell, 5 runs (cell with vacuum): from 11 s (14 atoms, 64 k-points, 5 steps) to 84 s (70 atoms, 12 k-points, 6 steps) on 16 vCPUs, summing to 2.8 min.", "r²SCAN single point, 8 runs: from 11 s (14 atoms, 144 k-points, cell with vacuum) to 75 s (14 atoms, 560 k-points) on 16 vCPUs, summing to 4.2 min.", "Together these used 3.9 vCPU-hours.", "These runs were for 5 cuts of its faces together."]}}